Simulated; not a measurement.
{"formula": "K2W3O9(TeO3)", "space_group": "P2_1/c", "property": "refractive index and optical absorption", "method": {"name": "r²SCAN by independent particles, moved to HSE06's gap, without excitons, local fields, phonons or spin–orbit coupling", "program": "dft", "known_error": "In our tests on 54 crystals with direct gaps over 1.2 eV, it missed the refractive index measured below the gap by 3% on average, while Abbe numbers were about a quarter too high, and absorption near the edge was often only half the measured."}, "notes": ["If p, d or f levels of W and Te form a band edge, spin–orbit coupling mixes them, which can brighten a weak or forbidden transition, though not one that parity forbids.", "The onsets share the error of HSE06's gap. In our tests on 25 oxides of early transition metals to which it gave 2 to 4 eV, HSE06 missed the measured gap, mostly an edge of absorption, by 0.4 eV on average, and was usually too wide.", "The remaining notes are on the crystal's structure and ground state.", "The gap in r²SCAN is typically 20 to 30% too narrow, by our tests.", "With spin–orbit coupling a gap in r²SCAN is usually too narrow, so it needn't be nearer the real one than the gap without."], "caution": "Some of these results are doubtful; see the notes after them.", "structure": {"cell": {"a": 7.306, "b": 11.76, "c": 14.555, "beta": 119.47}, "sites": [["K", "4e", 0.1251, 0.0627, 0.3805], ["K", "4e", 0.1674, 0.0454, 0.9181], ["W", "4e", 0.1693, 0.2489, 0.6605], ["W", "4e", 0.2998, 0.7415, 0.3183], ["W", "4e", 0.35, 0.7021, 0.0778], ["Te", "4e", 0.448, 0.5066, 0.6986], ["O", "4e", 0.0377, 0.7325, 0.9755], ["O", "4e", 0.0492, 0.6882, 0.3036], ["O", "4e", 0.1631, 0.1161, 0.7147], ["O", "4e", 0.1944, 0.0794, 0.1329], ["O", "4e", 0.2296, 0.6158, 0.7854], ["O", "4e", 0.2544, 0.6951, 0.186], ["O", "4e", 0.3068, 0.5574, 0.0522], ["O", "4e", 0.3395, 0.6202, 0.5962], ["O", "4e", 0.3786, 0.1973, 0.3142], ["O", "4e", 0.3998, 0.2231, 0.6457], ["O", "4e", 0.4071, 0.7378, 0.9702], ["O", "4e", 0.4308, 0.5771, 0.3695]], "relaxed_in": "r²SCAN", "starting_structure": "a measured one from the Crystallography Open Database"}, "values": {"refractive_index_at_long_wavelengths": 2.06, "electronic_permittivity": 4.22, "refractive_index_at_589_nm": 2.12, "refractive_index_at_589_nm_by_polarisation": {"at 49° from c": 2.11, "at 19° from a": 2.13, "along b": 2.14}, "birefringence_at_long_wavelengths": 0.03, "birefringence_at_589_nm": 0.029, "abbe_number": 21, "onset_of_direct_absorption_at_1_per_μm_eV": 3.96, "onset_above_band_gap_eV": 0.14, "onset_of_direct_absorption_at_10_per_μm_eV": 4.73, "direct_absorption_at_589_nm_per_μm": 0, "efficiency_of_an_ideal_solar_cell_0.5_μm_thick_by_direct_absorption_percent": 0.0}, "ground_state": {"method": "r²SCAN", "program": "dft", "energy_above_hull_meV_per_atom": 0, "magnetic_order": "none"}, "notes_on_the_results": {"notes": ["Every transition is moved up by 0.89 eV, which makes the least direct gap 3.82 eV, as in HSE06. That is also its band gap.", "The transition across r²SCAN's least direct gap, at Γ, is forbidden or nearly so: its Kane energy 2|p|²/m is under 0.01 eV. The first transition at that point whose mean Kane energy is 1 eV or more lies 1.22 eV higher.", "The polarisations' onsets lie close together: their spread, from where one reaches 1 per μm to where all do, is 0.05 eV.", "Up to 11 eV, the mean ε₂, smoothed by 0.1 eV, has peaks of 7.4 at 5.9 eV and 2.8 at 9.0 eV.", "Spin–orbit coupling, which is left out, narrows the least direct gap by 0.15 eV, and may move the onsets by as much.", "The remaining notes are on the crystal's structure and ground state.", "The ground state's band edges weren't searched for again with spin–orbit coupling, so its gap with that may be too wide."]}, "run_times": {"this_property": ["HSE06 single point with band energies (72 atoms, 6 k-points, bands at 7 k-points): 1.7 min on 32 vCPUs (Intel Xeon).", "r²SCAN single point with independent-particle optics (72 atoms, 16 k-points, 582 bands, k·p interpolation between the k-points): 2.9 min on 16 vCPUs (Intel Xeon).", "r²SCAN single point with independent-particle optics (72 atoms, 16 k-points, 1 k-point for the optics, 175 empty bands): 50 s on 16 vCPUs (AMD EPYC).", "Together these used 1.9 vCPU-hours."]}}